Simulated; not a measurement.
{"formula": "RbAuH4", "space_group": "C2/c", "property": "electric field gradients and quadrupole couplings", "method": {"name": "r²SCAN", "program": "dft", "known_error": "These runs use's own PAW data, which differ from the ground state's."}, "notes": ["The gradients are for atoms at rest. Vzz is the tensor's principal value of largest size. A coupling is the size of eQVzz/h, for the isotope's tabulated quadrupole moment Q (Stone, IAEA, INDC(NDS)-0833, 2021). A site's number counts its element's sites in the structure's order.", "Spin–orbit coupling is left out, which can move the gradients at and beside Au. In our tests it moved some heavy elements' by next to nothing, and Bi's in Bi₂Se₃ by over half.", "Our tests had no ²H.", "The remaining notes are on the crystal's structure and ground state.", "The gap in r²SCAN is typically 20 to 30% too narrow, by our tests."], "values": {"sites": {"Rb": {"Vzz_1e21_V_per_m2": 0.62, "asymmetry": 0.43, "isotope": "87Rb", "quadrupole_coupling_size_MHz": 1.99, "highest_NQR_line_MHz": 1.02}, "Au": {"Vzz_1e21_V_per_m2": 96.5, "asymmetry": 0.01, "Vzz_axis": "at 90° to the line to its nearest atom, an H", "isotope": "197Au", "quadrupole_coupling_size_MHz": 1276, "highest_NQR_line_MHz": 638}, "H1": {"Vzz_1e21_V_per_m2": 1.23, "asymmetry": 0.02, "isotope": "2H", "quadrupole_coupling_size_MHz": 0.085, "highest_NQR_line_MHz": 0.064}, "H2": {"Vzz_1e21_V_per_m2": 1.2, "asymmetry": 0.03, "isotope": "2H", "quadrupole_coupling_size_MHz": 0.083, "highest_NQR_line_MHz": 0.063}}}, "structure": {"cell": {"a": 10.092, "b": 5.33, "c": 8.109, "beta": 108.58}, "sites": [["Rb", "4e", 0, 0.2167, 0.25], ["Au", "4c", 0.25, 0.25, 0], ["H", "8f", 0.0819, 0.2962, 0.929], ["H", "8f", 0.2247, -0.0006, 0.1016]], "relaxed_in": "r²SCAN", "starting_structure": "a calculated one, made by putting other elements into a structure from the Materials Project or the Crystallography Open Database and relaxing it with the learned potential PET-OMat"}, "ground_state": {"method": "r²SCAN", "program": "dft", "energy_above_hull_meV_per_atom": 35, "magnetic_order": "none"}, "notes_on_the_results": {"notes": ["Among the atoms of Au, Vzz lies along 2 different directions.", "By Löwdin's projections in the DFT code, Au's d orbitals hold 9.45 electrons, and dxy + dx²−y² − (dxz + dyz)/2 − dz² is −0.39, with z along the axis of Vzz. These counts move charge from anions to cations, so they compare only between sites with like neighbours, and to about 0.03 electron. A positive imbalance makes Vzz more positive, but uneven p orbitals, which aren't counted, often outweigh it.", "The gradient at Au is less sure than the known error says. Those of linear gold(I) were 11 to 38% too small, and those of square-planar gold(III) up to 1.9 mm/s off, most of all where the measured one is near zero."]}, "run_times": {"this_property": ["r²SCAN single point with electric field gradients (12 atoms, 192 k-points): 19 s on 4 vCPUs (Intel Xeon).", "r²SCAN single point (12 atoms, 192 k-points): 22 s on 4 vCPUs (Intel Xeon).", "Together these used 2.7 vCPU-minutes."]}}